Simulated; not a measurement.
{"formula": "La3Pd2In3", "space_group": "P-62m", "property": "Bader charges", "method": {"name": "r²SCAN, with Bader's analysis of the density", "program": "our DFT code", "known_error": "In our tests on over 100 crystals, our DFT code's and VASP's mean charges of an element differed by 0.01 e in the median, and by about 0.3 e at most, in perchlorates, where our DFT code's match a calculation with all the electrons."}, "notes": ["A Bader charge is not an oxidation state: in a salt it's usually smaller, and in an alloy it also counts how the atoms share the space.", "Our own script averages the atoms' charges, and gives any maximum of the density on a bond between two like atoms of a non-metal or metalloid to those atoms.", "Electrons between the atoms, as in an electride, count as an atom's unless the density has a maximum there."], "values": {"mean_charges_e": {"La": 1.4, "Pd": -1.25, "In": -0.57}, "mean_basin_volumes_Å3": {"La": 23.2, "Pd": 25.8, "In": 30.5}}, "structure": {"cell": {"a": 7.863, "c": 3.969}, "sites": [["La", "3f", 0.4145, 0, 0], ["Pd", "2d", "1/3", "2/3", 0.5], ["In", "3g", 0.7696, 0, 0.5]], "relaxed_in": "r²SCAN", "starting_structure": "a calculated one from the Alexandria database"}, "ground_state": {"method": "r²SCAN", "program": "our DFT code", "energy_above_hull_meV_per_atom": 50, "magnetic_order": "none"}, "run_times": {"this_property": ["Our DFT code, r²SCAN single point with Bader charges (8 atoms, 637 k-points): 39 s on 4 vCPUs (AMD EPYC)."]}}